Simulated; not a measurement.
{"formula": "Zr2Cr3Mn", "space_group": "C2/m", "property": "phonon-limited electrical resistivity", "method": {"name": "An attempt at harmonic phonons and their coupling to each spin's electrons by linear response in PBEsol, without spin–orbit coupling", "program": "dft", "known_error": "It leaves out magnons and disorder of the spins, and in our tests it gave 0.24 to 0.79 times the measured resistivities of seven magnets that are ordered at 300 K, and Fe's current a polarisation of 21%, against 77% measured in a film (arXiv:2412.20531)."}, "notes": ["It's in PBEsol since we don't run r²SCAN's linear response on magnets.", "The remaining notes are on the crystal's structure and ground state.", "r²SCAN puts the magnetic metals Cr, Fe and Co too low in energy beside many of their compounds, so one that has been made can seem unstable, most of all where that element is among its competing phases.", "r²SCAN can give a metal moments that are too large, or that the real one lacks, and can choose the wrong order.", "r²SCAN's large moments on Cr made several metals' volumes over 5% too large in our tests."], "values": {"resistivity_300K_microohm_cm": null}, "structure": {"cell": {"a": 8.769, "b": 5.373, "c": 5.32, "beta": 127.34}, "sites": [["Zr", "4i", 0.3749, 0, 0.6242], ["Cr", "2a", 0, 0, 0], ["Cr", "4e", 0.25, 0.25, 0], ["Mn", "2c", 0, 0, 0.5]], "relaxed_in": "r²SCAN", "starting_structure": "a calculated one from the Alexandria database"}, "ground_state": {"method": "r²SCAN", "program": "dft", "energy_above_hull_meV_per_atom": 76, "magnetic_order": "ferrimagnetic"}, "notes_on_the_results": {"notes": ["No value is given. PBEsol loses its moments, so the response would be of another state than the ground state's. Either state may be the real one.", "The remaining notes are on the crystal's structure and ground state.", "The crystal's relaxation began in space group R-3m with 6 atoms in the primitive cell, and didn't keep that symmetry."]}, "run_times": {"this_property": ["PBEsol single point, 3 runs (6 atoms): from 10 s (1,024 k-points) to 51 s (1,024 k-points, spin-polarised) on 4 vCPUs (Intel Xeon), summing to 76 s.", "PBEsol relaxation (6 atoms, 392 k-points, spin-polarised, 7 steps): 25 s on 16 vCPUs (Intel Xeon).", "PBEsol relaxation (6 atoms, 432 k-points, 5 steps): 21 s on 4 vCPUs (Intel Xeon).", "Together these used 13 vCPU-minutes."]}}